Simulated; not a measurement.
{"formula": "Ca2CeH8", "space_group": "Immm", "property": "spin–orbit splittings at the band edges", "method": {"name": "r²SCAN with spin–orbit coupling", "program": "dft", "known_error": "In our tests on 11 semiconductors with no atom heavier than tellurium, r²SCAN's split-off energies were typically 5% under the measured ones (in Carrier and Wei, arXiv:cond-mat/0403409), while its gaps are usually too narrow, and its spin splittings have had only one test against measurement (Sakano et al., arXiv:1205.3005)."}, "notes": ["The bands, and so the gap, were made self-consistent with spin–orbit coupling, with no atom moved.", "The crystal has an inversion, which with time reversal keeps every level twofold, so no band's spins are split.", "Coordinates of k are in the reciprocal axes of the conventional cell.", "The remaining notes are on the crystal's structure and ground state.", "r²SCAN leaves the 4f electron of trivalent Ce at the Fermi level, which can make an insulator a metal. A partly filled 4f shell has several states in r²SCAN, and a calculation can end in one that is up to 0.1 eV per atom above the lowest.", "The gap in r²SCAN is typically 20 to 30% too narrow, by our tests."], "structure": {"cell": {"a": 3.609, "b": 5.574, "c": 11.13}, "sites": [["Ca", "4i", 0, 0, 0.3217], ["Ce", "2a", 0, 0, 0], ["H", "4h", 0, 0.2313, 0.5], ["H", "4j", 0.5, 0, 0.1375], ["H", "8l", 0, 0.2592, 0.1537]], "relaxed_in": "r²SCAN", "starting_structure": "a calculated one from the Alexandria database"}, "values": {"r²SCAN_gap_without_the_coupling_eV": 1.24, "r²SCAN_gap_with_the_coupling_eV": 1.11, "valence_top_at": "near k = (0, 0.63, 0)", "conduction_bottom_at": "zone-boundary point k = (0, 0.5, 0.5)", "valence_spin_splitting_meV": 0, "valence_spin_splitting_coefficient_α_eV_Å": 0, "conduction_spin_splitting_meV": 0, "conduction_spin_splitting_coefficient_α_eV_Å": 0}, "ground_state": {"method": "r²SCAN", "program": "dft", "energy_above_hull_meV_per_atom": 39, "magnetic_order": "none"}, "notes_on_the_results": {"notes": ["Without the coupling, the conduction edge at the zone-boundary point k = (0, 0, 1) has three levels within 200 meV. With it, the second pair of levels there lies 198 meV higher than the first, and the third 325 meV higher. The closest fit to one threefold level has a split-off energy of 218 meV. That doesn't count as a value, since they may be unrelated f levels of Ce.", "Without the coupling, the valence edge isn't a threefold level that lies clear of the other bands, so it gets no split-off energy."]}, "run_times": {"this_property": ["r²SCAN+SOC single point with band energies (11 atoms, 80 k-points, with a search for the band edges over many further k-points): 8 s on 16 vCPUs (AMD EPYC)."]}}